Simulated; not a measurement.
{"formula": "Sr17Ta10S42", "space_group": "P1", "property": "electric field gradients and quadrupole couplings", "method": {"name": "r²SCAN+rVV10", "program": "dft", "known_error": "In our tests on 74 crystals, 83 quadrupole couplings of various elements lay typically 10% from the measured ones, and within 25% four times in five, though small ones can be far off."}, "notes": ["The gradients are for atoms at rest. Vzz is the tensor's principal value of largest size. A coupling is the size of eQVzz/h, for the isotope's tabulated quadrupole moment Q (Stone, IAEA, INDC(NDS)-0833, 2021). A site's number counts its element's sites in the structure's order.", "Spin–orbit coupling is left out, which can move the gradients at and beside Ta. In our tests it moved some heavy elements' by next to nothing, and Bi's in Bi₂Se₃ by over half.", "The remaining notes are on the crystal's structure and ground state.", "The gap in r²SCAN+rVV10 is typically 20 to 30% too narrow, by our tests."], "caution": "Some of these results are doubtful; see the notes after them.", "structure": {"cell": {"a": 12.161, "b": 12.186, "c": 12.195, "alpha": 96.4, "beta": 95.9, "gamma": 96.54}, "sites": [["Sr", "1a", 0, 0, 0], ["Sr", "1a", 0.0065, 0.8669, 0.633], ["Sr", "1a", 0.2073, 0.9727, 0.3566], ["Sr", "1a", 0.2239, 0.632, 0.1481], ["Sr", "1a", 0.241, 0.4985, 0.773], ["Sr", "1a", 0.3277, 0.3421, 0.3439], ["Sr", "1a", 0.347, 0.2158, 0.9858], ["Sr", "1a", 0.3711, 0.863, 0.7769], ["Sr", "1a", 0.5412, 0.3142, 0.6705], ["Sr", "1a", 0.5677, 0.9628, 0.4809], ["Sr", "1a", 0.5809, 0.8436, 0.1211], ["Sr", "1a", 0.6706, 0.5312, 0.304], ["Sr", "1a", 0.6837, 0.6832, 0.6855], ["Sr", "1a", 0.7074, 0.2026, 0.1061], ["Sr", "1a", 0.8679, 0.6361, 0.0129], ["Sr", "1a", 0.9017, 0.168, 0.4455], ["Sr", "1a", 0.9135, 0.317, 0.8233], ["Ta", "1a", 0.0134, 0.3093, 0.1262], ["Ta", "1a", 0.1796, 0.1459, 0.6261], ["Ta", "1a", 0.295, 0.9278, 0.0701], ["Ta", "1a", 0.345, 0.6438, 0.4535], ["Ta", "1a", 0.4828, 0.1177, 0.26], ["Ta", "1a", 0.5145, 0.4853, 0.9497], ["Ta", "1a", 0.6781, 0.9868, 0.7848], ["Ta", "1a", 0.8087, 0.4335, 0.5593], ["Ta", "1a", 0.8488, 0.8089, 0.286], ["Ta", "1a", 0.9858, 0.6147, 0.7539], ["S", "1a", 0.0079, 0.431, 0.6458], ["S", "1a", 0.01, 0.1197, 0.687], ["S", "1a", 0.0658, 0.5515, 0.9206], ["S", "1a", 0.0962, 0.2444, 0.9768], ["S", "1a", 0.1298, 0.8494, 0.1283], ["S", "1a", 0.1296, 0.4319, 0.2478], ["S", "1a", 0.154, 0.7056, 0.7126], ["S", "1a", 0.1529, 0.2035, 0.456], ["S", "1a", 0.1972, 0.7249, 0.3917], ["S", "1a", 0.2191, 0.9887, 0.9075], ["S", "1a", 0.2393, 0.9754, 0.6028], ["S", "1a", 0.2762, 0.1185, 0.1863], ["S", "1a", 0.295, 0.4924, 0.5378], ["S", "1a", 0.3063, 0.2669, 0.7442], ["S", "1a", 0.3431, 0.4621, 0.0084], ["S", "1a", 0.3548, 0.7642, 0.994], ["S", "1a", 0.4092, 0.9102, 0.2616], ["S", "1a", 0.4226, 0.5792, 0.2996], ["S", "1a", 0.4446, 0.1594, 0.4433], ["S", "1a", 0.47, 0.7657, 0.5759], ["S", "1a", 0.4875, 0.0432, 0.0505], ["S", "1a", 0.4906, 0.5483, 0.7823], ["S", "1a", 0.5217, 0.3008, 0.215], ["S", "1a", 0.5273, 0.0637, 0.7188], ["S", "1a", 0.5754, 0.3156, 0.9233], ["S", "1a", 0.6129, 0.8395, 0.8682], ["S", "1a", 0.6229, 0.4768, 0.5247], ["S", "1a", 0.6342, 0.6052, 0.0752], ["S", "1a", 0.6667, 0.0751, 0.2971], ["S", "1a", 0.6783, 0.7819, 0.3482], ["S", "1a", 0.7608, 0.9228, 0.6354], ["S", "1a", 0.7581, 0.2525, 0.6109], ["S", "1a", 0.794, 0.5087, 0.7843], ["S", "1a", 0.8024, 0.1068, 0.906], ["S", "1a", 0.8263, 0.8683, 0.1149], ["S", "1a", 0.8365, 0.3827, 0.3802], ["S", "1a", 0.8638, 0.3921, 0.063], ["S", "1a", 0.8802, 0.6376, 0.5688], ["S", "1a", 0.9097, 0.6426, 0.2624], ["S", "1a", 0.9212, 0.7811, 0.837], ["S", "1a", 0.9449, 0.1553, 0.1999], ["S", "1a", 0.9681, 0.936, 0.4072]], "relaxed_in": "r²SCAN+rVV10", "starting_structure": "a calculated one from the Materials Project"}, "values": {"sites": {"Sr1": {"Vzz_1e21_V_per_m2": 4.02, "asymmetry": 0.45, "isotope": "87Sr", "quadrupole_coupling_size_MHz": 29.6, "highest_NQR_line_MHz": 4.85}, "Sr2": {"Vzz_1e21_V_per_m2": -5.02, "asymmetry": 0.85, "isotope": "87Sr", "quadrupole_coupling_size_MHz": 37.0, "highest_NQR_line_MHz": 5.79}, "Sr3": {"Vzz_1e21_V_per_m2": -3.86, "asymmetry": 0.89, "isotope": "87Sr", "quadrupole_coupling_size_MHz": 28.5, "highest_NQR_line_MHz": 4.43}, "Sr4": {"Vzz_1e21_V_per_m2": 4.06, "asymmetry": 0.69, "isotope": "87Sr", "quadrupole_coupling_size_MHz": 29.9, "highest_NQR_line_MHz": 4.79}, "Sr5": {"Vzz_1e21_V_per_m2": 5.54, "asymmetry": 0.63, "isotope": "87Sr", "quadrupole_coupling_size_MHz": 40.9, "highest_NQR_line_MHz": 6.59}, "Sr6": {"Vzz_1e21_V_per_m2": -4.98, "asymmetry": 0.75, "isotope": "87Sr", "quadrupole_coupling_size_MHz": 36.7, "highest_NQR_line_MHz": 5.83}, "Sr7": {"Vzz_1e21_V_per_m2": -4.1, "asymmetry": 0.9, "isotope": "87Sr", "quadrupole_coupling_size_MHz": 30.2, "highest_NQR_line_MHz": 4.69}, "Sr8": {"Vzz_1e21_V_per_m2": 3.95, "asymmetry": 0.74, "isotope": "87Sr", "quadrupole_coupling_size_MHz": 29.2, "highest_NQR_line_MHz": 4.64}, "Sr9": {"Vzz_1e21_V_per_m2": 4.51, "asymmetry": 0.83, "isotope": "87Sr", "quadrupole_coupling_size_MHz": 33.3, "highest_NQR_line_MHz": 5.22}, "Sr10": {"Vzz_1e21_V_per_m2": -5.07, "asymmetry": 0.81, "isotope": "87Sr", "quadrupole_coupling_size_MHz": 37.4, "highest_NQR_line_MHz": 5.88}, "Sr11": {"Vzz_1e21_V_per_m2": -4.56, "asymmetry": 0.55, "isotope": "87Sr", "quadrupole_coupling_size_MHz": 33.6, "highest_NQR_line_MHz": 5.47}, "Sr12": {"Vzz_1e21_V_per_m2": 4.23, "asymmetry": 0.94, "isotope": "87Sr", "quadrupole_coupling_size_MHz": 31.2, "highest_NQR_line_MHz": 4.8}, "Sr13": {"Vzz_1e21_V_per_m2": -3.9, "asymmetry": 0.68, "isotope": "87Sr", "quadrupole_coupling_size_MHz": 28.8, "highest_NQR_line_MHz": 4.61}, "Sr14": {"Vzz_1e21_V_per_m2": -5.51, "asymmetry": 0.76, "isotope": "87Sr", "quadrupole_coupling_size_MHz": 40.6, "highest_NQR_line_MHz": 6.44}, "Sr15": {"Vzz_1e21_V_per_m2": -5.24, "asymmetry": 0.99, "isotope": "87Sr", "quadrupole_coupling_size_MHz": 38.6, "highest_NQR_line_MHz": 5.9}, "Sr16": {"Vzz_1e21_V_per_m2": 4.88, "asymmetry": 0.98, "isotope": "87Sr", "quadrupole_coupling_size_MHz": 36.0, "highest_NQR_line_MHz": 5.5}, "Sr17": {"Vzz_1e21_V_per_m2": -4.08, "asymmetry": 0.67, "isotope": "87Sr", "quadrupole_coupling_size_MHz": 30.1, "highest_NQR_line_MHz": 4.83}, "Ta1": {"Vzz_1e21_V_per_m2": -9.47, "asymmetry": 0.43, "isotope": "181Ta", "quadrupole_coupling_size_MHz": 726, "highest_NQR_line_MHz": 153}, "Ta2": {"Vzz_1e21_V_per_m2": -7.29, "asymmetry": 0.28, "isotope": "181Ta", "quadrupole_coupling_size_MHz": 559, "highest_NQR_line_MHz": 119}, "Ta3": {"Vzz_1e21_V_per_m2": 9.46, "asymmetry": 0.21, "isotope": "181Ta", "quadrupole_coupling_size_MHz": 725, "highest_NQR_line_MHz": 155}, "Ta4": {"Vzz_1e21_V_per_m2": 8.58, "asymmetry": 1.0, "isotope": "181Ta", "quadrupole_coupling_size_MHz": 658, "highest_NQR_line_MHz": 126}, "Ta5": {"Vzz_1e21_V_per_m2": 8.09, "asymmetry": 0.17, "isotope": "181Ta", "quadrupole_coupling_size_MHz": 620, "highest_NQR_line_MHz": 132}, "Ta6": {"Vzz_1e21_V_per_m2": -5.75, "asymmetry": 0.51, "isotope": "181Ta", "quadrupole_coupling_size_MHz": 441, "highest_NQR_line_MHz": 91.9}, "Ta7": {"Vzz_1e21_V_per_m2": -6.42, "asymmetry": 0.36, "isotope": "181Ta", "quadrupole_coupling_size_MHz": 492, "highest_NQR_line_MHz": 104}, "Ta8": {"Vzz_1e21_V_per_m2": 7.25, "asymmetry": 0.6, "isotope": "181Ta", "quadrupole_coupling_size_MHz": 556, "highest_NQR_line_MHz": 115}, "Ta9": {"Vzz_1e21_V_per_m2": -7.32, "asymmetry": 0.13, "isotope": "181Ta", "quadrupole_coupling_size_MHz": 561, "highest_NQR_line_MHz": 120}, "Ta10": {"Vzz_1e21_V_per_m2": 3.38, "asymmetry": 0.13, "isotope": "181Ta", "quadrupole_coupling_size_MHz": 259, "highest_NQR_line_MHz": 55.4}, "S1": {"Vzz_1e21_V_per_m2": -5.45, "asymmetry": 0.33, "Vzz_axis": "at 88° to its shortest bond (to Ta)", "isotope": "33S", "quadrupole_coupling_size_MHz": 9.15, "highest_NQR_line_MHz": 4.66}, "S2": {"Vzz_1e21_V_per_m2": -0.87, "asymmetry": 0.88, "Vzz_axis": "towards a neighbouring Ta", "isotope": "33S", "quadrupole_coupling_size_MHz": 1.47, "highest_NQR_line_MHz": 0.822}, "S3": {"Vzz_1e21_V_per_m2": -2.76, "asymmetry": 0.92, "Vzz_axis": "at 72° to its shortest bond (to Ta)", "isotope": "33S", "quadrupole_coupling_size_MHz": 4.64, "highest_NQR_line_MHz": 2.63}, "S4": {"Vzz_1e21_V_per_m2": 0.74, "asymmetry": 0.95, "Vzz_axis": "at 66° to its shortest bond (to Ta)", "isotope": "33S", "quadrupole_coupling_size_MHz": 1.24, "highest_NQR_line_MHz": 0.705}, "S5": {"Vzz_1e21_V_per_m2": -1.81, "asymmetry": 0.57, "Vzz_axis": "at 53° to its shortest bond (to Ta)", "isotope": "33S", "quadrupole_coupling_size_MHz": 3.04, "highest_NQR_line_MHz": 1.6}, "S6": {"Vzz_1e21_V_per_m2": -1.38, "asymmetry": 0.46, "Vzz_axis": "towards a neighbouring Ta", "isotope": "33S", "quadrupole_coupling_size_MHz": 2.31, "highest_NQR_line_MHz": 1.2}, "S7": {"Vzz_1e21_V_per_m2": -1.7, "asymmetry": 0.36, "Vzz_axis": "at 64° to its shortest bond (to Ta)", "isotope": "33S", "quadrupole_coupling_size_MHz": 2.86, "highest_NQR_line_MHz": 1.46}, "S8": {"Vzz_1e21_V_per_m2": -0.72, "asymmetry": 0.96, "Vzz_axis": "at 68° to its shortest bond (to Ta)", "isotope": "33S", "quadrupole_coupling_size_MHz": 1.21, "highest_NQR_line_MHz": 0.69}, "S9": {"Vzz_1e21_V_per_m2": -1.81, "asymmetry": 0.88, "Vzz_axis": "at 40° to its shortest bond (to Ta)", "isotope": "33S", "quadrupole_coupling_size_MHz": 3.04, "highest_NQR_line_MHz": 1.7}, "S10": {"Vzz_1e21_V_per_m2": -1.64, "asymmetry": 0.6, "Vzz_axis": "at 54° to its shortest bond (to Ta)", "isotope": "33S", "quadrupole_coupling_size_MHz": 2.75, "highest_NQR_line_MHz": 1.46}, "S11": {"Vzz_1e21_V_per_m2": 0.62, "asymmetry": 0.99, "isotope": "33S", "quadrupole_coupling_size_MHz": 1.05, "highest_NQR_line_MHz": 0.603}, "S12": {"Vzz_1e21_V_per_m2": -5.08, "asymmetry": 0.28, "Vzz_axis": "at 89° to its shortest bond (to Ta)", "isotope": "33S", "quadrupole_coupling_size_MHz": 8.53, "highest_NQR_line_MHz": 4.32}, "S13": {"Vzz_1e21_V_per_m2": -1.87, "asymmetry": 0.22, "Vzz_axis": "at 57° to its shortest bond (to Ta)", "isotope": "33S", "quadrupole_coupling_size_MHz": 3.14, "highest_NQR_line_MHz": 1.58}, "S14": {"Vzz_1e21_V_per_m2": 0.56, "asymmetry": 0.53, "Vzz_axis": "at 58° to its shortest bond (to Ta)", "isotope": "33S", "quadrupole_coupling_size_MHz": 0.943, "highest_NQR_line_MHz": 0.493}, "S15": {"Vzz_1e21_V_per_m2": -0.66, "asymmetry": 0.45, "Vzz_axis": "at 65° to its shortest bond (to Ta)", "isotope": "33S", "quadrupole_coupling_size_MHz": 1.1, "highest_NQR_line_MHz": 0.57}, "S16": {"Vzz_1e21_V_per_m2": -1.88, "asymmetry": 0.2, "Vzz_axis": "at 49° to its shortest bond (to Ta)", "isotope": "33S", "quadrupole_coupling_size_MHz": 3.16, "highest_NQR_line_MHz": 1.59}, "S17": {"Vzz_1e21_V_per_m2": -5.4, "asymmetry": 0.25, "Vzz_axis": "at 89° to its shortest bond (to Ta)", "isotope": "33S", "quadrupole_coupling_size_MHz": 9.07, "highest_NQR_line_MHz": 4.58}, "S18": {"Vzz_1e21_V_per_m2": -0.74, "asymmetry": 0.09, "Vzz_axis": "at 67° to its shortest bond (to Ta)", "isotope": "33S", "quadrupole_coupling_size_MHz": 1.24, "highest_NQR_line_MHz": 0.622}, "S19": {"Vzz_1e21_V_per_m2": -2.01, "asymmetry": 0.28, "Vzz_axis": "at 49° to its shortest bond (to Ta)", "isotope": "33S", "quadrupole_coupling_size_MHz": 3.38, "highest_NQR_line_MHz": 1.71}, "S20": {"Vzz_1e21_V_per_m2": -1.05, "asymmetry": 0.35, "Vzz_axis": "at 74° to its shortest bond (to Ta)", "isotope": "33S", "quadrupole_coupling_size_MHz": 1.76, "highest_NQR_line_MHz": 0.899}, "S21": {"Vzz_1e21_V_per_m2": -5.28, "asymmetry": 0.29, "Vzz_axis": "at 90° to its shortest bond (to Ta)", "isotope": "33S", "quadrupole_coupling_size_MHz": 8.87, "highest_NQR_line_MHz": 4.49}, "S22": {"Vzz_1e21_V_per_m2": 0.92, "asymmetry": 0.2, "Vzz_axis": "at 85° to its shortest bond (to Ta)", "isotope": "33S", "quadrupole_coupling_size_MHz": 1.54, "highest_NQR_line_MHz": 0.773}, "S23": {"Vzz_1e21_V_per_m2": -2.12, "asymmetry": 0.65, "Vzz_axis": "at 59° to its shortest bond (to Ta)", "isotope": "33S", "quadrupole_coupling_size_MHz": 3.55, "highest_NQR_line_MHz": 1.9}, "S24": {"Vzz_1e21_V_per_m2": 0.79, "asymmetry": 0.6, "Vzz_axis": "at 81° to its shortest bond (to Ta)", "isotope": "33S", "quadrupole_coupling_size_MHz": 1.33, "highest_NQR_line_MHz": 0.702}, "S25": {"Vzz_1e21_V_per_m2": -0.64, "asymmetry": 0.28, "Vzz_axis": "at 58° to its shortest bond (to Ta)", "isotope": "33S", "quadrupole_coupling_size_MHz": 1.08, "highest_NQR_line_MHz": 0.548}, "S26": {"Vzz_1e21_V_per_m2": -0.43, "asymmetry": 0.84, "Vzz_axis": "at 52° to its shortest bond (to Ta)", "isotope": "33S", "quadrupole_coupling_size_MHz": 0.721, "highest_NQR_line_MHz": 0.401}, "S27": {"Vzz_1e21_V_per_m2": 2.6, "asymmetry": 0.8, "Vzz_axis": "at 22° to its shortest bond (to Ta)", "isotope": "33S", "quadrupole_coupling_size_MHz": 4.36, "highest_NQR_line_MHz": 2.4}, "S28": {"Vzz_1e21_V_per_m2": 0.3, "asymmetry": 0.99, "isotope": "33S", "quadrupole_coupling_size_MHz": 0.498, "highest_NQR_line_MHz": 0.286}, "S29": {"Vzz_1e21_V_per_m2": -2.23, "asymmetry": 0.63, "Vzz_axis": "at 57° to its shortest bond (to Ta)", "isotope": "33S", "quadrupole_coupling_size_MHz": 3.74, "highest_NQR_line_MHz": 1.99}, "S30": {"Vzz_1e21_V_per_m2": -1.17, "asymmetry": 0.43, "Vzz_axis": "at 65° to its shortest bond (to Ta)", "isotope": "33S", "quadrupole_coupling_size_MHz": 1.97, "highest_NQR_line_MHz": 1.01}, "S31": {"Vzz_1e21_V_per_m2": -0.81, "asymmetry": 0.65, "Vzz_axis": "at 70° to its shortest bond (to Ta)", "isotope": "33S", "quadrupole_coupling_size_MHz": 1.36, "highest_NQR_line_MHz": 0.725}, "S32": {"Vzz_1e21_V_per_m2": 2.53, "asymmetry": 0.75, "Vzz_axis": "at 22° to its shortest bond (to Ta)", "isotope": "33S", "quadrupole_coupling_size_MHz": 4.25, "highest_NQR_line_MHz": 2.32}, "S33": {"Vzz_1e21_V_per_m2": -5.29, "asymmetry": 0.34, "Vzz_axis": "at 90° to its shortest bond (to Ta)", "isotope": "33S", "quadrupole_coupling_size_MHz": 8.87, "highest_NQR_line_MHz": 4.52}, "S34": {"Vzz_1e21_V_per_m2": 0.43, "asymmetry": 0.39, "Vzz_axis": "at 61° to its shortest bond (to Ta)", "isotope": "33S", "quadrupole_coupling_size_MHz": 0.726, "highest_NQR_line_MHz": 0.372}, "S35": {"Vzz_1e21_V_per_m2": 0.92, "asymmetry": 0.78, "Vzz_axis": "at 23° to its shortest bond (to Ta)", "isotope": "33S", "quadrupole_coupling_size_MHz": 1.54, "highest_NQR_line_MHz": 0.843}, "S36": {"Vzz_1e21_V_per_m2": -1.85, "asymmetry": 0.55, "Vzz_axis": "at 23° to its shortest bond (to Ta)", "isotope": "33S", "quadrupole_coupling_size_MHz": 3.11, "highest_NQR_line_MHz": 1.63}, "S37": {"Vzz_1e21_V_per_m2": -1.12, "asymmetry": 0.56, "Vzz_axis": "at 85° to its shortest bond (to Ta)", "isotope": "33S", "quadrupole_coupling_size_MHz": 1.88, "highest_NQR_line_MHz": 0.987}, "S38": {"Vzz_1e21_V_per_m2": -5.35, "asymmetry": 0.34, "Vzz_axis": "at 85° to its shortest bond (to Ta)", "isotope": "33S", "quadrupole_coupling_size_MHz": 8.98, "highest_NQR_line_MHz": 4.58}, "S39": {"Vzz_1e21_V_per_m2": -2.18, "asymmetry": 0.58, "Vzz_axis": "towards a neighbouring Ta", "isotope": "33S", "quadrupole_coupling_size_MHz": 3.65, "highest_NQR_line_MHz": 1.93}, "S40": {"Vzz_1e21_V_per_m2": -2.88, "asymmetry": 0.72, "Vzz_axis": "at 72° to its shortest bond (to Ta)", "isotope": "33S", "quadrupole_coupling_size_MHz": 4.83, "highest_NQR_line_MHz": 2.62}, "S41": {"Vzz_1e21_V_per_m2": 1.05, "asymmetry": 0.62, "Vzz_axis": "at 78° to its shortest bond (to Ta)", "isotope": "33S", "quadrupole_coupling_size_MHz": 1.76, "highest_NQR_line_MHz": 0.933}, "S42": {"Vzz_1e21_V_per_m2": -0.75, "asymmetry": 0.44, "Vzz_axis": "at 63° to its shortest bond (to Ta)", "isotope": "33S", "quadrupole_coupling_size_MHz": 1.26, "highest_NQR_line_MHz": 0.651}}}, "ground_state": {"method": "r²SCAN+rVV10", "program": "dft", "energy_above_hull_meV_per_atom": 6, "magnetic_order": "none"}, "notes_on_the_results": {"notes": ["By Löwdin's projections, S1's p orbital along the axis of Vzz holds 1.64 electrons, and the two across it 1.53 each on average; S17's p orbital along the axis of Vzz holds 1.65 electrons, and the two across it 1.55 each on average; S38's p orbital along the axis of Vzz holds 1.64 electrons, and the two across it 1.53 each on average. These counts move charge from anions to cations, so they compare only between sites with like neighbours, and to about 0.03 electron. In our tests an imbalance of under 0.2 electron followed the gradient poorly.", "Where the asymmetry is near 1, Vzz's sign and axis say little.", "The remaining notes are on the crystal's structure and ground state.", "The crystal lies 6 meV per atom above another structure of this formula, one from the Materials Project in space group P1 too but with its atoms arranged differently."]}, "run_times": {"this_property": ["r²SCAN+rVV10 single point with electric field gradients (69 atoms, 3×3×3 k-mesh): 3.8 min on 16 vCPUs (Intel Xeon).", "r²SCAN+rVV10 single point (69 atoms, 3×3×3 k-mesh): 5.9 min on 16 vCPUs (Intel Xeon).", "Together these used 2.6 vCPU-hours."]}}